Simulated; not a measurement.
{"formula": "La2CuMnS5", "space_group": "Cmc2_1", "property": "Bader charges", "method": {"name": "r²SCAN, with Bader's analysis of the density", "program": "our DFT code", "known_error": "In our tests on over 100 crystals, our DFT code's and VASP's mean charges of an element differed by 0.01 e in the median, and by about 0.3 e at most, in perchlorates, where our DFT code's match a calculation with all the electrons."}, "notes": ["Sites are numbered by element in the order of the structure's list, and are given only where an element's atoms differ by 0.05 e or more.", "A Bader charge is not an oxidation state: in a salt it's usually smaller, and in an alloy it also counts how the atoms share the space.", "Our own script averages the atoms' charges, and gives any maximum of the density on a bond between two like atoms of a non-metal or metalloid to those atoms.", "Electrons between the atoms, as in an electride, count as an atom's unless the density has a maximum there.", "The remaining notes are on the crystal's structure and ground state.", "Without a U, r²SCAN can turn an insulating sulfide or selenide with moments into a metal, as r²SCAN did GaV₄S₈ in our tests, though most such metals had no gap in HSE06 either.", "r²SCAN can give a metal moments that are too large, or that the real one lacks, and can choose the wrong order."], "structure": {"cell": {"a": 3.935, "b": 16.608, "c": 11.478}, "sites": [["La", "4a", 0, 0.1156, 0], ["La", "4a", 0, 0.1289, 0.3886], ["Cu", "4a", 0, 0.4358, 0.2461], ["Mn", "4a", 0, 0.2002, 0.6807], ["S", "4a", 0, 0.0585, 0.648], ["S", "4a", 0, 0.2885, 0.0355], ["S", "4a", 0, 0.3062, 0.3359], ["S", "4a", 0, 0.3495, 0.691], ["S", "4a", 0, 0.4982, 0.9203]], "relaxed_in": "r²SCAN", "starting_structure": "a calculated one from the Alexandria database"}, "values": {"mean_charges_e": {"La": 1.92, "Cu": 0.57, "Mn": 1.31, "S": -1.14}, "charges_of_unlike_sites_e": {"S1": -0.96, "S2": -1.17, "S3": -1.17, "S4": -1.24, "S5": -1.17}, "mean_basin_volumes_Å3": {"La": 20.3, "Cu": 12.6, "Mn": 10.9, "S": 24.7}}, "ground_state": {"method": "r²SCAN", "program": "our DFT code", "energy_above_hull_meV_per_atom": 43, "magnetic_order": "ferromagnetic"}, "run_times": {"this_property": ["Our DFT code, r²SCAN single point with Bader charges (18 atoms, 320 k-points, spin-polarised): 3.4 min on 16 vCPUs (AMD EPYC)."]}}